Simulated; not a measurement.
{"formula": "C2H8N2O7V2Zn2", "space_group": "P2_1", "property": "magnetic ground state among collinear orders", "method": {"name": "r²SCAN+U+rVV10 (U = 1 eV on V)", "program": "dft", "known_error": "On oxides and halides with a U in our tests, it told rightly whether a magnet has a net moment or is an antiferromagnet in 158 of 184, missed measured ordered moments by 0.3 μB on average, and gave an order to 10 of 11 that really have none. Its competing phases and elements may have used any of our builds. Put on one zero, their energies agreed within 0.13 meV per atom in nine of ten, but about one magnetic run in fifty ended in another state."}, "notes": ["In our tests on oxides, the gap in r²SCAN with a U missed measured ones by 0.5 eV on average, and was about as often too wide as too narrow."], "values": {"magnetic_order": "none", "kind_of_order_is_decided_in_this_method": true, "net_moment_μB_per_formula_unit": 0.0}, "structure": {"cell": {"a": 7.017, "b": 8.502, "c": 8.087, "beta": 111.64}, "sites": [["N", "2a", 0.0341, 0, 0.3642], ["N", "2a", 0.4139, 0.2883, 0.9686], ["H", "2a", 0.0368, 0.6038, 0.6281], ["H", "2a", 0.0456, 0.2691, 0.723], ["H", "2a", 0.1241, 0.9701, 0.4913], ["H", "2a", 0.1951, 0.3502, 0.609], ["H", "2a", 0.2104, 0.4702, 0.9687], ["H", "2a", 0.3244, 0.1893, 0.9479], ["H", "2a", 0.3838, 0.5149, 0.8628], ["H", "2a", 0.483, 0.7698, 0.0915], ["Zn", "2a", 0.2248, 0.0339, 0.2326], ["Zn", "2a", 0.4562, 0.8138, 0.7674], ["V", "2a", 0.024, 0.8971, 0.8048], ["V", "2a", 0.3855, 0.632, 0.3974], ["C", "2a", 0.1223, 0.3757, 0.7047], ["C", "2a", 0.2837, 0.4239, 0.881], ["O", "2a", 0.1201, 0.2651, 0.1447], ["O", "2a", 0.1425, 0.5406, 0.3431], ["O", "2a", 0.1574, 0.8044, 0.6949], ["O", "2a", 0.19, 0.9879, 0.9875], ["O", "2a", 0.356, 0.811, 0.3116], ["O", "2a", 0.4739, 0.0263, 0.6915], ["O", "2a", 0.4913, 0.1422, 0.3706]], "relaxed_in": "r²SCAN+U+rVV10 (U = 1 eV on V)", "starting_structure": "a measured one from the Crystallography Open Database"}, "ground_state": {"method": "r²SCAN+U+rVV10", "program": "dft", "energy_above_hull_meV_per_atom": 89}, "notes_on_the_results": {"notes": ["No moments survive from a start with parallel spins."]}}